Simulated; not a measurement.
{"formula": "Cu2PtGa", "space_group": "Pmmn", "property": "Bader charges", "method": {"name": "r²SCAN, with Bader's analysis of the density", "program": "our DFT code", "known_error": "In our tests on over 100 crystals, our DFT code's and VASP's mean charges of an element differed by 0.01 e in the median, and by about 0.3 e at most, in perchlorates, where our DFT code's match a calculation with all the electrons."}, "notes": ["A Bader charge is not an oxidation state: in a salt it's usually smaller, and in an alloy it also counts how the atoms share the space.", "Our own script averages the atoms' charges, and gives any maximum of the density on a bond between two like atoms of a non-metal or metalloid to those atoms.", "Electrons between the atoms, as in an electride, count as an atom's unless the density has a maximum there.", "The values leave out spin–orbit coupling."], "caution": "The crystal's structure or ground state is in some doubt; see the notes after the results.", "values": {"mean_charges_e": {"Cu": 0.15, "Pt": -0.91, "Ga": 0.62}, "mean_basin_volumes_Å3": {"Cu": 11.2, "Pt": 18.8, "Ga": 11.4}}, "structure": {"origin_choice": 2, "cell": {"a": 4.232, "b": 5.196, "c": 4.773}, "sites": [["Cu", "4e", 0.25, 0.001, 0.145], ["Pt", "2a", 0.25, 0.25, 0.6458], ["Ga", "2b", 0.25, 0.75, 0.6711]], "relaxed_in": "r²SCAN", "starting_structure": "a calculated one from the Open Quantum Materials Database"}, "ground_state": {"method": "r²SCAN", "program": "our DFT code", "energy_above_hull_meV_per_atom": 26, "magnetic_order": "none"}, "notes_on_the_results": {"notes": ["The remaining notes are on the crystal's structure and ground state.", "Another structure of this formula, one from Alexandria in space group I-4m2, lies 12 meV per atom below the crystal."]}, "run_times": {"this_property": ["Our DFT code, r²SCAN single point with Bader charges (8 atoms, 864 k-points): 48 s on 4 vCPUs (Intel Xeon)."]}}